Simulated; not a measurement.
{"material": "amorphous Ta₅₄Si₃₀Al₈La₈ oxide", "nominal_atomic_percent": {"Al": 2.51, "La": 2.51, "O": 68.65, "Si": 9.4, "Ta": 16.93}, "how_its_cells_were_made": "The learned potential PET-MAD-S 1.6 cooled 6 melts of about 100 atoms (starting temperature 3800 to 4500 K) at 85 to 99 K/ps, with its pressure corrected to DFT's, to 45% of their starting temperature, and then to 300 K in a few ps. VASP, in r²SCAN+rVV10 without spin, then relaxed each glass's atoms and volume at 0 K. Springs kept the hot anions from pairing. So fast a quench leaves more disorder than a real glass has, and the composition may really crystallise or unmix.", "cells": 5, "density": {"method": "The volume that VASP's r²SCAN+rVV10 gave after the learned potential's quench.", "known_error": "It was 4% from the measured density (root mean square) in 45 oxide glasses and dense films.", "g_per_cm3": 5.5}, "thermal_conductivity": {"method": "Calculated by the harmonic theory of Allen and Feldman, in r²SCAN+rVV10 without spin, by our plane-wave PAW DFT code. That relaxed each cell's atoms again at its volume, to 0.003 eV/Å, and found its force constants by perturbation theory, at 500 eV and Γ. They were interpolated to 4×4×4 wavevectors, with the long-ranged forces of the Born charges. A mode's diffusivity sums its couplings to the others by the heat flux, and we gave that sum's delta function a Gaussian's standard deviation of 1.2 meV, which is four spacings of the lower half of the modes. The modes have Bose–Einstein statistics, and the structure is frozen at every temperature. Anharmonicity, the long free paths of sound waves, any electrons' heat and a film's interfaces are left out.", "known_error": "It usually reads low, and it failed its check on films. For about 55 bulk oxide glasses at room temperature, it gave a median 0.8 of the measured value, and 0.65 to 1.1 for eight in ten. About a quarter of those were measured as diffusivities, which we multiplied by our own heat capacities. For 19 oxide and nitride films the median was 0.8 too, but that range was 0.5 to 1.6, and it predicted the changes between one laboratory's films no better than assuming none. In–Zn and In–Ga–Zn oxides read 0.45 to 0.75, and no oxide of Hf or Zr could be checked. Other temperatures are nearly unchecked, and the cold values can be much lower still, as Si₃N₄'s was at 100 K.", "numerical_tests": "In tests on three to fourteen oxide cells each, other k-points, a higher cutoff or HSE06 moved the value at 300 K by under 2%. Twice the atoms moved Al₂O₃'s by 2%, and SiO₂'s by −1 ± 8%. VASP's force constants, with our own sum, agreed within 3% in two cells.", "at_300_k_w_per_m_k": 0.606, "its_standard_error_over_the_cells": 0.01, "by_cell_at_300_k_w_per_m_k": {"1": 0.627, "2": 0.582, "3": 0.608, "4": 0.575, "5": 0.639}, "thermal_diffusivity_at_300_k_mm2_per_s": 0.307, "by_temperature_w_per_m_k": {"100 K": 0.328, "150 K": 0.433, "200 K": 0.508, "250 K": 0.563, "300 K": 0.606, "400 K": 0.665, "500 K": 0.702, "600 K": 0.725}}, "minimum_thermal_conductivity": {"method": "Cahill and Pohl's formula, for comparison, with the speeds of sound from Voigt's averages of VASP's r²SCAN+rVV10 elastic constants. For those a learned potential proposed how the ions follow a strain.", "known_error": "For about 75 oxides and nitrides, the value at 300 K was a median 1.0 times the measured one, and 0.7 to 1.6 for eight in ten. Such cells' Young's moduli average about a fifth under the measured ones, so the speeds are probably a tenth low.", "longitudinal_and_transverse_speeds_km_per_s": [4.19, 2.39], "at_300_k_w_per_m_k": 0.78, "at_high_temperature_w_per_m_k": 0.84}, "thermodynamics": {"method": "Our harmonic sums over the same r²SCAN+rVV10 modes of our DFT code, at constant volume.", "known_error": "They weren't checked against measurements. They leave out anharmonicity, expansion, the glass transition and the configurational entropy.", "heat_capacity_j_per_g_k": {"100 K": 0.152, "150 K": 0.223, "200 K": 0.28, "250 K": 0.324, "300 K": 0.359, "400 K": 0.408, "500 K": 0.439, "600 K": 0.46}, "vibrational_entropy_at_300_k_j_per_k_and_mole_of_atoms": 18.7, "zero_point_energy_mev_per_atom": 81.2}, "vibrations": {"method": "Our sums over the same harmonic r²SCAN+rVV10 modes and Allen–Feldman diffusivities of our DFT code, with the cells pooled. A participation ratio is 1 where all atoms share a mode's energy equally.", "known_error": "They weren't checked against measurements. In four cells of various glasses, VASP's wavenumbers agreed within about 5 cm⁻¹ (root mean square). So small a cell describes the lowest band poorly, and overstates a localised mode's participation ratio.", "columns": ["per cent of the modes", "their mean diffusivity in mm²/s", "per cent of the conductivity at 300 K", "their mean participation ratio at Γ", "per cent of the infrared intensity at Γ, by the Born charges of every cell"], "by_wavenumber_per_cm": {"0 to 100": [10.2, 0.539, 25.6, 0.24, 0.5], "100 to 200": [15.8, 0.353, 25.1, 0.35, 3.3], "200 to 300": [15.1, 0.306, 19.2, 0.38, 6.8], "300 to 400": [13.2, 0.248, 12.3, 0.34, 9.7], "400 to 500": [10.8, 0.174, 6.1, 0.27, 9.3], "500 to 600": [7.5, 0.151, 3.1, 0.2, 9.7], "600 to 700": [6.4, 0.182, 2.5, 0.17, 15.7], "700 to 800": [5.5, 0.265, 2.6, 0.18, 12.7], "800 to 900": [4.4, 0.26, 1.6, 0.16, 12.4], "900 to 1000": [5.1, 0.224, 1.2, 0.16, 10.2], "1000 to 1100": [4.3, 0.18, 0.6, 0.12, 6.5], "1100 to 1200": [1.7, 0.118, 0.1, 0.06, 3.2], "1200 to 1300": [0.1, 0.03, 0.0, null, 0.0]}}, "dielectric_response": {"method": "Perturbation theory in r²SCAN+rVV10 by our DFT code, on a shifted 2×2×2 mesh, with the ions' part from the harmonic modes at Γ. One soft mode can dominate that part in a cell, so these are medians over every cell.", "known_error": "These weren't themselves checked against measurements. In 356 oxide cells both constants were a median 2% above those of a method in VASP, whose static constant erred by about 25% against measured oxides. That one was 1.6 to 1.8 times too high for five of nine films with much La or Zr, and only 0.4 to 0.6 of the four highest measured constants, those of Nb₂O₅, SrTa₂O₆, LaLuO₃ and a bismuth borate.", "electronic_dielectric_constant": 3.33, "static_dielectric_constant": 11.7, "mean_born_charges_e": {"Al": 3.09, "La": 4.25, "O": -2.14, "Si": 3.72, "Ta": 5.56}}, "notes_on_the_results": {"remarks": ["One melt gave no relaxation. The relaxation stalled."]}, "run_times": ["r²SCAN+rVV10 relaxation, perturbation theory with a field and Allen–Feldman sums in our DFT code, 5 runs (99 to 102 atoms): 565 to 582 s each on 16 vCPUs (AMD EPYC)."]}